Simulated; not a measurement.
{"formula": "HfPt", "space_group": "Cmcm", "property": "relaxed structure and ground state", "method": {"name": "LAK", "program": "VASP 6.6.1", "in_general": "The crystal is relaxed with density functional theory in VASP, a plane-wave PAW code, using LAK, a meta-GGA functional, with spin. DFT starts from a learned potential's guess (PET-MAD or PET-OMat) where that lies near the starting structure, and from the starting structure too where the guess goes far. A few collinear magnetic orders are tried wherever a moment survives, and the relaxation keeps the starting symmetry unless such an order lowers it. All this is at 0 K, for perfectly ordered crystals, without zero-point energy, spin–orbit coupling, a Hubbard U or long-range dispersion forces. VASP gives the energies, forces and stresses, and our own optimiser moves the atoms and the cell, with the stress corrected for the finite cutoff."}, "structure": {"cell": {"a": 3.401, "b": 10.406, "c": 4.326}, "sites": [["Hf", "4c", 0, 0.1426, 0.25], ["Pt", "4c", 0, 0.407, 0.25]], "relaxed_in": "LAK", "starting_structure": "a calculated one from the Materials Project", "before_relaxation": {"space_group": "Cmcm", "cell": {"a": 3.37, "b": 10.32, "c": 4.263}, "sites": [["Hf", "4c", 0, 0.1423, 0.25], ["Pt", "4c", 0, 0.4069, 0.25]]}}, "values": {"volume_Å3_per_atom": 19.14, "density_g_per_cm3": 16.21, "formation_energy_eV_per_atom": -1.207, "band_gap_eV": 0.0, "magnetic_order": "none"}, "notes_on_the_results": {"notes": ["Relaxed HfPt: space group Cmcm, 4 atoms in the primitive cell, 19.14 Å³ per atom, 16.21 g/cm³", "Neighbours: Hf has 7 Pt (1 at 2.75, 4 at 2.80 and 2 at 2.98 Å) and 6 Hf (2 at 3.40 and 4 at 3.54 Å). Pt has 7 Hf (1 at 2.75, 4 at 2.80 and 2 at 2.98 Å) and 2 Pt at 2.90 Å.", "Formation energy: −1.207 eV per atom, from hcp Hf (space group P6_3/mmc) and fcc Pt (space group Fm-3m, ferromagnetic in LAK, unlike the real metal).", "Magnetism: no moments. No lower state came from starting with parallel spins.", "Band gap (LAK): none, so it is a metal. The density of states at the Fermi level, averaged over about 0.1 eV, is 0.44 per eV per atom."]}, "run_times": {"this_calculation": ["VASP, LAK single point, 3 runs (4 atoms, light settings): from 69 s (72 k-points, spin-polarised) to 2.5 min (320 k-points, spin-polarised) on 4 vCPUs (AMD EPYC), summing to 4.8 min.", "The learned potential PET-OMat, finite-difference Hessian to precondition DFT's relaxation, 2 runs (4 atoms): 11 to 13 s each on 4 vCPUs (AMD EPYC).", "VASP, LAK relaxation (4 atoms, 240 k-points, 3 steps): 3.4 min on 4 vCPUs (AMD EPYC).", "VASP, LAK relaxation (4 atoms, 1,536 k-points, 3 steps): 4.9 min on 16 vCPUs (Intel Xeon).", "VASP, LAK single point with band energies (4 atoms, 576 k-points, bands at 256 k-points): 2.0 min on 16 vCPUs (Intel Xeon).", "Together these used 2.4 vCPU-hours."]}}